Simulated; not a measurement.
{"formula": "La2In2Sn", "space_group": "C2/m", "property": "relaxed structure and formation energy", "method": {"name": "r²SCAN", "program": "dft", "known_error": "On alloys and other crystals with few anions or none in our tests, it missed measured formation enthalpies by 0.05 eV per atom and volumes by 1.5% on average. Its competing phases and elements may have used any of our builds. Put on one zero, their energies agreed within 0.13 meV per atom in nine of ten, but about one magnetic run in fifty ended in another state."}, "notes": ["The values with spin–orbit coupling rest on a further run, with no atom moved. All the others leave it out.", "The hull is built from a list of measured and predicted phases of these elements, in the same method. Most of those were relaxed by a learned potential and then loosely by DFT, which in a few left the potential's cell as it was.", "The states at the Fermi level are averaged over about 0.1 eV.", "A label such as La1 counts that element's sites, in the structure's order.", "The formation energy is relative to double hcp La, tetragonal In and grey Sn.", "Our list of phases has no other structure of this formula, so none was compared.", "r²SCAN puts grey tin, the reference for Sn, about 0.1 eV per atom too far below white tin, the metal (against the real difference in Mehl et al., arXiv:2010.07168). So a metal's formation energy can be about 0.1 eV too high for each Sn atom, as our fit to measured intermetallics also finds, with a wide scatter. That changes its energy above the hull only where elemental Sn is a competing phase."], "structure": {"cell": {"a": 12.212, "b": 4.824, "c": 12.18, "beta": 120.63}, "sites": [["La", "4i", 0.0591, 0, 0.3454], ["La", "4i", 0.1846, 0, 0.0828], ["In", "4i", 0.3664, 0, 0.4443], ["In", "4i", 0.4887, 0, 0.1181], ["Sn", "4i", 0.2358, 0, 0.7062]], "relaxed_in": "r²SCAN", "before_relaxation": {"source": "a calculated one from the Alexandria database", "space_group": "C2/m", "cell": {"a": 12.047, "b": 4.902, "c": 11.697, "beta": 117.89}, "sites": [["La", "4i", 0.0621, 0, 0.3489], ["La", "4i", 0.1795, 0, 0.0724], ["In", "4i", 0.365, 0, 0.4408], ["In", "4i", 0.4894, 0, 0.1241], ["Sn", "4i", 0.2353, 0, 0.7143]]}}, "values": {"formation_energy_eV_per_atom": -0.699, "energy_above_hull_meV_per_atom": 77, "cohesive_energy_eV_per_atom": 3.88, "band_gap_eV": 0.0, "states_at_fermi_level_per_eV_per_atom": 0.17, "unenhanced_sommerfeld_coefficient_mJ_per_K2_per_mol_of_atoms": 0.39, "density_g_per_cm3": 6.74, "volume_Å3_per_atom": 30.87, "magnetic_order": "none", "formation_energy_with_spin_orbit_eV_per_atom": -0.704, "band_gap_with_spin_orbit_eV": 0.0, "states_at_fermi_level_with_spin_orbit_per_eV_per_atom": 0.16, "dimensions_of_bonding": 3, "is_polar": false, "nearest_neighbours_Å": {"In–In": 2.82, "In–Sn": 2.9, "La–In": 3.29, "La–Sn": 3.29}, "neighbours": {"La1": "5 In (2 at 3.29, 1 at 3.31 and 2 at 3.43 Å) and 4 Sn (1 at 3.33, 2 at 3.75 and 1 at 3.78 Å)", "La2": "2 Sn at 3.29 Å, 6 In at 3.32 to 3.79 Å and 3 La (1 at 3.89 and 2 at 3.97 Å)", "In1": "1 In at 2.82 Å, 2 Sn at 2.90 Å and 4 La (2 at 3.29, 1 at 3.31 and 1 at 3.79 Å)", "In2": "1 Sn at 2.93 Å, 1 In at 3.03 Å and 7 La at 3.32 to 3.57 Å", "Sn": "3 In (2 at 2.90 and 1 at 2.93 Å) and 6 La (3 at 3.29 to 3.33 and 3 at 3.75 to 3.78 Å)"}, "lowest_mixture_of_other_formulas": [{"formula": "La6In5Sn5", "space_group": "Amm2", "share_of_atoms": 0.466, "formation_energy_eV_per_atom": -0.812, "structure_is_from": "our own calculations"}, {"formula": "La3In5", "space_group": "Cmcm", "share_of_atoms": 0.407, "formation_energy_eV_per_atom": -0.686, "structure_is_by_analogy": true}, {"formula": "La4Sn3", "space_group": "I-43d", "share_of_atoms": 0.127, "formation_energy_eV_per_atom": -0.931, "structure_is_by_analogy": true}], "energy_above_that_mixture_meV_per_atom": 77}, "notes_on_the_results": {"notes": ["DFT reaches this structure both by itself and after a learned potential has taken the relaxation's first steps. No distortion of lower symmetry was looked for, except any that an order of spins or orbitals brings, so the crystal may be unstable against one.", "No lower state came from starting with parallel or opposed spins.", "It has no gap, as the valence and conduction bands overlap, by at least 0.38 eV.", "With spin–orbit coupling it has no gap, as the valence and conduction bands overlap by at least 0.36 eV. Without it there is none, as they overlap by at least 0.38 eV. The two overlaps come from different k-points, so a change in them needn't all be the coupling's."]}, "run_times": {"relaxation_and_ground_state": ["The learned potential PET-MAD, first guess at the structure, which DFT may not use (10 atoms): 20 s on 4 vCPUs (Intel Xeon).", "r²SCAN single point, 5 runs (10 atoms): from 16 s (120 k-points, light settings) to 45 s (40 k-points, spin-polarised) on 4 vCPUs (Intel Xeon), summing to 2.5 min.", "r²SCAN single point, 9 runs: from 13 s (10 atoms, 120 k-points, spin-polarised, light settings) to 39 s (20 atoms, 72 k-points, spin-polarised, light settings) on 16 vCPUs (Intel Xeon), summing to 3.3 min.", "r²SCAN relaxation, 2 runs (10 atoms, 7 steps): 14 s (64 k-points) and 23 s (135 k-points) on 16 vCPUs (Intel Xeon).", "r²SCAN single point with band energies, 3 runs (10 atoms, 160 k-points): from 16 s (bands at 25 k-points) to 34 s (bands at 241 k-points) on 16 vCPUs (Intel Xeon), summing to 71 s.", "r²SCAN single point with density of states (10 atoms, 81 k-points, 648-point k-mesh for the density of states): 29 s on 16 vCPUs (Intel Xeon).", "r²SCAN+SOC single point with density of states (10 atoms, 81 k-points, 648-point k-mesh for the density of states): 5.5 min on 16 vCPUs (Intel Xeon).", "r²SCAN+SOC single point with band energies (10 atoms, 81 k-points, bands at 12 k-points): 44 s on 16 vCPUs (Intel Xeon).", "Together these used 3.3 vCPU-hours."]}}